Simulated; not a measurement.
{"formula": "CsPb(CO3)F", "space_group": "P-6m2", "property": "surface energy and band edges", "of": {"face": "(0 0 0 1)", "terminations": ["CsF, with PbCO3 at 2.49 Å beneath it as cut", "PbCO3, with CsF at 2.49 Å beneath it as cut"]}, "method": {"name": "r²SCAN on a slab, with HSE06 for the band edges that are marked so", "program": "dft", "known_error": "In our tests on ten faces, ionisation energies were on average 0.4 eV off in HSE06 and 0.8 in r²SCAN, and up to 1.1 and 1.7 too low (MgO), and seven faces' affinities 0.3 and 0.4 eV off on average, and up to 0.9 and 1.2; the surface energy is untested."}, "notes": ["The band edges are the crystal's own, and leave out the face's states in the gap, which either side may hold.", "The cut breaks 11.8 Cs–O (3.10 Å) and 3.9 Pb–F (2.49 Å) bonds per nm², for the two new faces together.", "The slab's two sides differ, so its energy and stress are their means, and any pair of numbers is in the order of the terminations.", "The slab is bare and stoichiometric. A learned potential (PET-OMat) chose its cut and starting positions, from which r²SCAN relaxed it, with its middle held. A reconstruction may have been missed.", "The remaining notes are on the crystal's structure and ground state.", "The gap in r²SCAN is typically 20 to 30% too narrow, by our tests.", "With spin–orbit coupling a gap in r²SCAN is usually too narrow, so it needn't be nearer the real one than the gap without."], "caution": "Some of these results are doubtful; see the notes after them.", "values": {"mean_surface_energy_J_per_m2": 0.22, "ionisation_energy_eV": [3.49, 6.23], "electron_affinity_eV": [-0.49, 2.25], "ionisation_energy_hse06_eV": [4.06, 6.66], "electron_affinity_hse06_eV": [-0.65, 1.95], "filled_surface_states_above_valence_top_eV": 0.64, "mean_tensile_surface_stress_averaged_over_directions_N_per_m": 0.7, "outer_atoms_move_out_from_slab_middle_A": [{"Cs": 0.07, "F": -0.11}, {"Pb": -0.07, "C": -0.25, "O": -0.25}]}, "structure": {"cell": {"a": 5.414, "c": 4.985}, "sites": [["Cs", "1a", 0, 0, 0], ["Pb", "1d", "1/3", "2/3", 0.5], ["C", "1f", "2/3", "1/3", 0.5], ["O", "3k", 0.8041, 0.1959, 0.5], ["F", "1c", "1/3", "2/3", 0]], "relaxed_in": "r²SCAN", "starting_structure": "a measured one from the Crystallography Open Database", "slab": {"atoms": 35, "thickness_A": 24.9, "surface_cell": {"a": 5.41, "b": 5.41, "gamma": 120.0}}}, "ground_state": {"method": "r²SCAN", "program": "dft", "energy_above_hull_meV_per_atom": 0, "magnetic_order": "none"}, "notes_on_the_results": {"notes": ["The slab's lowest empty level lies 0.7 eV below the crystal's conduction band. It isn't counted as a state of the face, since it is bound by under 0.7 eV, if at all, and so probably spreads into the vacuum.", "The values leave out spin–orbit coupling, which takes the crystal's gap from 3.98 to 3.27 eV, and can move both band edges.", "Another cut of this face, which the learned potential puts about as low or lower, wasn't calculated to the end or failed a check."]}, "run_times": {"this_property": ["The learned potential PET-OMat, first guess at the structure, which DFT may not use (7 atoms): 10 s on 4 vCPUs (AMD EPYC).", "The learned potential PET-OMat, screening and relaxations of candidate slabs, 3 runs (at most 128 atoms): from 2.0 min (1 face) to 7.2 min (12 faces) on 16 vCPUs (AMD EPYC), summing to 12 min.", "r²SCAN single point, 14 runs: from 8 s (7 atoms, 80 k-points) to 91 s (35 atoms, 20 k-points, cell with vacuum) on 4 vCPUs, summing to 8.0 min.", "r²SCAN single point, 7 runs (cell with vacuum): from 11 s (28 atoms, 16 k-points) to 36 s (84 atoms, 6 k-points) on 16 vCPUs (AMD EPYC), summing to 2.6 min.", "r²SCAN relaxation in a fixed cell (21 atoms, 9 k-points, cell with vacuum, 5 steps): 34 s on 4 vCPUs (Intel Xeon).", "r²SCAN relaxation in a fixed cell, 8 runs (cell with vacuum): from 9 s (21 atoms, 12 k-points, 5 steps) to 1.8 min (84 atoms, 6 k-points, 9 steps) on 16 vCPUs, summing to 4.7 min.", "r²SCAN single point with band energies, 4 runs (cell with vacuum): from 22 s (35 atoms, 16 k-points, bands at 12 k-points) to 72 s (84 atoms, 6 k-points, bands at 17 k-points) on 16 vCPUs (AMD EPYC), summing to 2.9 min.", "r²SCAN single point with band energies, 2 runs (7 atoms, bands at 1 k-point): 8 s (4×4×4 k-mesh) and 8 s (80 k-points) on 4 vCPUs (Intel Xeon).", "HSE06 single point with band energies (7 atoms, 4×4×4 k-mesh, bands at 2 k-points): 13 s on 16 vCPUs (AMD EPYC).", "HSE06 single point, 3 runs (9 k-points, cell with vacuum): from 16 s (21 atoms) to 36 s (28 atoms) on 16 vCPUs (AMD EPYC), summing to 70 s.", "Together these used 6.8 vCPU-hours.", "These runs were for 5 cuts of its faces together."]}}